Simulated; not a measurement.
{"material": "amorphous La₇₉Si₂₁ oxynitride with 41% N", "family": "amorphous high-κ oxides", "design": {"base": "La", "second": "Si", "second_percent": 21, "third": null, "third_percent": 0, "fourth": null, "fourth_percent": 0, "nitrogen": 41}, "nominal_atomic_percent": {"La": 33.88, "N": 23.42, "O": 33.7, "Si": 9.01}, "method": "One cell of this glass, which learned potentials quenched from the melt and DFT then relaxed. One cell's values scatter about the glass's. Springs kept the hot anions from pairing. So fast a quench leaves more disorder than a real glass has, and the composition may really crystallise or unmix. VASP then calculated the cells in r²SCAN+rVV10 at one k-point, without spin. A cell counts as relaxed if no force is over 0.15 eV/Å. A learned potential proposes how the ions follow a strain or a field, and directions in which it slides are pinned. That can leave one cell's modulus a fifth too high. The moduli are Voigt's averages, an upper bound. Neighbours are counted within 1.32 times the cation's usual distance to its three nearest anions, and their means are over the cations. The mean bond length averages each kind of bond's median. The formation energy is from the elements' crystals and molecules, whose runs had their own cutoff and k-meshes, with no correction. The electrons' responses are plain r²SCAN's. The spectrum is of independent electrons on a finer mesh, with the empty bands raised by HSE06's shift. Tauc's line is fitted where α is 30,000 to 200,000 per cm, and no gap is given where it ends well below the cells' lowest transitions. The index is at 633 nm, from ε∞ in a finite field, with that spectrum's dispersion.", "check_against_measurements": {"summary": "Against measurements on dense films and bulk glasses of oxides and oxynitrides, this method's mean error, and its root-mean-square error in a change, were: density 1% low and 5% (45 cases); Young's modulus 18% low and 21% (29 cases); index 1% high and 3% (34 cases); dielectric constant κ 3% low and 37% (76 cases); Tauc gap 13% low and 23% (31 cases, and 1 with no value). Over amorphous materials of all sorts, they were 1% high and 2% for 50 bond lengths, and 1% high and 13% for 53 coordination numbers. No formation energy or thermal conductivity was compared.", "properties": {"density": {"bar": "met", "least_change_taken_as_resolved": "12%"}, "Young's modulus": {"bar": "missed, with an error in a change of 21% (23% among films), against a bar of 11% and 64% for predicting no change", "least_change_taken_as_resolved": "26%"}, "refractive index": {"bar": "missed, with an error in a change of 4.1% among films, against a bar of 3.5% and 19% for predicting no change", "least_change_taken_as_resolved": "7%"}, "dielectric constant κ": {"bar": "missed, with an error in a change of 37% (45% among films), against a bar of 15% and 90% for predicting no change", "least_change_taken_as_resolved": "57%"}, "Tauc gap": {"bar": "missed, with an error in a change of 23%, against a bar of 9% and 39% for predicting no change", "least_change_taken_as_resolved": "26%"}, "mean bond length": {"bar": "missed, with an error in a change of 2.7% among films, against a bar of 2% and 22% for predicting no change", "least_change_taken_as_resolved": "4%"}, "mean coordination number": {"bar": "missed, with an error in a change of 13% (15% among films), against a bar of 10% and 69% for predicting no change", "least_change_taken_as_resolved": "17%"}}}, "known_limit": "In the comparison with measurements, five of nine films with much La or Zr had a calculated κ of 1.6 to 1.8 times the measured one, though two of LaLuO₃ had a third too little. So a rise in κ that comes from adding either may not be real.", "atoms_in_the_cell": {"La": 33, "N": 23, "O": 33, "Si": 9}, "density_g_per_cm3": 5.759, "youngs_modulus_gpa": 84.81, "mean_coordination": 5.762, "mean_bond_length_angstrom": 2.4, "formation_energy_ev_per_atom": -2.651, "static_dielectric_constant": 25.475, "refractive_index": 2.278, "tauc_gap_ev": 3.211, "bulk_modulus_gpa": 83.225, "shear_modulus_gpa": 31.88, "electronic_dielectric_constant": 4.88, "hse06_gap_between_levels_at_gamma_ev": 3.286, "failures": [], "structure_from_the_learned_potential": {"cubic_cell_side_angstrom": 11.801, "positions_angstrom": {"La": [[11.505, 6.266, 7.287], [11.797, 9.818, 1.377], [4.382, 7.257, 7.82], [2.475, 3.87, 10.063], [1.992, 4.105, 5.489], [11.24, 2.606, 8.147], [6.0, 0.087, 1.236], [9.904, 11.417, 5.841], [5.275, 7.223, 1.602], [1.817, 10.644, 5.767], [1.054, 7.055, 10.893], [0.733, 7.413, 3.806], [9.309, 0.713, 2.145], [11.648, 4.452, 1.247], [10.044, 0.35, 10.729], [1.077, 10.101, 9.226], [3.401, 10.128, 2.736], [4.098, 3.528, 1.951], [0.767, 1.565, 2.994], [6.363, 5.131, 4.925], [9.343, 7.664, 0.343], [7.859, 9.062, 3.276], [6.02, 10.195, 6.155], [6.591, 1.544, 4.44], [6.418, 9.811, 10.045], [4.09, 1.703, 6.929], [7.878, 6.121, 9.217], [7.76, 1.263, 8.087], [10.064, 3.339, 4.689], [7.769, 4.414, 1.592], [2.036, 0.753, 0.116], [5.871, 2.188, 10.614], [9.824, 9.231, 8.465]], "N": [[5.02, 9.721, 0.688], [0.635, 0.751, 9.749], [2.722, 11.595, 7.947], [10.519, 1.073, 4.032], [4.205, 2.8, 4.374], [5.557, 11.758, 8.389], [8.676, 9.288, 5.641], [7.366, 0.319, 11.01], [11.78, 10.3, 7.104], [0.223, 4.763, 10.59], [3.265, 0.833, 2.41], [1.173, 9.737, 3.51], [7.362, 11.548, 3.039], [3.862, 9.905, 9.88], [3.491, 1.14, 9.995], [3.406, 7.63, 11.659], [2.899, 6.109, 9.45], [1.939, 2.564, 7.924], [9.27, 5.296, 11.384], [7.612, 7.131, 1.652], [4.488, 0.016, 4.927], [6.073, 2.614, 1.079], [2.186, 10.091, 0.396]], "O": [[4.437, 6.399, 5.494], [6.116, 8.73, 7.916], [4.203, 5.016, 11.619], [7.818, 3.552, 3.958], [3.61, 8.828, 5.82], [6.314, 2.998, 6.658], [10.019, 4.838, 8.74], [7.988, 6.752, 4.899], [10.913, 9.962, 10.702], [1.476, 6.294, 5.72], [1.784, 3.059, 0.831], [9.889, 3.222, 2.066], [9.601, 1.992, 6.664], [10.093, 2.772, 10.318], [11.639, 4.072, 6.376], [0.627, 3.877, 3.594], [4.604, 3.545, 8.573], [0.008, 7.862, 9.013], [11.746, 7.025, 1.384], [5.434, 8.486, 3.964], [9.353, 11.509, 8.554], [8.32, 8.27, 10.09], [7.469, 0.212, 6.111], [11.53, 0.388, 1.068], [10.579, 7.209, 5.222], [9.16, 7.145, 7.348], [5.611, 5.173, 2.692], [3.164, 7.518, 3.379], [2.074, 1.244, 4.937], [6.182, 5.502, 7.496], [7.146, 3.627, 9.089], [9.512, 9.781, 1.83], [5.536, 6.81, 10.069]], "Si": [[2.026, 1.131, 8.857], [6.022, 3.963, 7.951], [3.578, 1.205, 4.079], [3.605, 9.361, 11.533], [9.055, 7.638, 5.749], [4.068, 6.386, 10.685], [4.118, 7.761, 4.675], [10.316, 4.448, 10.332], [4.033, 11.445, 9.111]]}}, "structure_relaxed_by_dft": {"cubic_cell_side_angstrom": 11.792, "positions_angstrom": {"La": [[11.477, 6.212, 7.299], [0.019, 9.823, 1.409], [4.355, 7.242, 7.805], [2.476, 3.871, 10.044], [2.0, 4.077, 5.508], [11.216, 2.535, 8.116], [6.024, 0.068, 1.255], [9.864, 11.399, 5.787], [5.248, 7.214, 1.568], [1.785, 10.686, 5.762], [1.036, 7.059, 10.865], [0.747, 7.391, 3.848], [9.302, 0.739, 2.118], [11.667, 4.472, 1.228], [10.092, 0.315, 10.716], [1.119, 10.083, 9.215], [3.402, 10.143, 2.779], [4.09, 3.535, 1.936], [0.759, 1.593, 2.997], [6.297, 5.072, 4.918], [9.346, 7.673, 0.328], [7.847, 9.072, 3.251], [6.012, 10.16, 6.146], [6.618, 1.515, 4.453], [6.412, 9.744, 10.052], [4.118, 1.698, 6.944], [7.86, 6.134, 9.203], [7.752, 1.268, 8.09], [10.042, 3.364, 4.679], [7.758, 4.429, 1.574], [2.059, 0.763, 0.123], [5.891, 2.129, 10.603], [9.835, 9.226, 8.423]], "N": [[5.011, 9.707, 0.723], [0.634, 0.74, 9.75], [2.729, 11.589, 7.944], [10.513, 1.072, 4.003], [4.232, 2.831, 4.407], [5.555, 11.77, 8.389], [8.649, 9.239, 5.614], [7.354, 0.268, 11.037], [11.763, 10.351, 7.109], [0.207, 4.783, 10.525], [3.262, 0.88, 2.416], [1.189, 9.738, 3.528], [7.417, 11.533, 3.065], [3.847, 9.91, 9.89], [3.485, 1.142, 9.989], [3.36, 7.657, 11.641], [2.904, 6.114, 9.434], [1.927, 2.557, 7.914], [9.253, 5.293, 11.357], [7.596, 7.18, 1.608], [4.482, 0.023, 4.903], [6.062, 2.589, 1.073], [2.191, 10.132, 0.424]], "O": [[4.412, 6.381, 5.484], [6.1, 8.704, 7.916], [4.185, 5.073, 11.66], [7.8, 3.506, 3.931], [3.587, 8.825, 5.817], [6.318, 2.996, 6.683], [9.965, 4.801, 8.704], [7.976, 6.635, 4.93], [10.954, 9.919, 10.697], [1.484, 6.283, 5.763], [1.831, 3.095, 0.767], [9.906, 3.272, 2.067], [9.552, 2.002, 6.609], [10.075, 2.75, 10.296], [11.631, 4.027, 6.368], [0.68, 3.926, 3.571], [4.582, 3.536, 8.567], [0.028, 7.859, 8.958], [11.742, 6.982, 1.383], [5.442, 8.489, 3.993], [9.362, 11.526, 8.556], [8.33, 8.281, 10.061], [7.461, 0.176, 6.138], [11.544, 0.385, 1.083], [10.557, 7.153, 5.212], [9.14, 7.13, 7.354], [5.616, 5.169, 2.671], [3.17, 7.517, 3.366], [2.082, 1.289, 4.928], [6.147, 5.509, 7.501], [7.121, 3.645, 9.13], [9.518, 9.78, 1.81], [5.531, 6.857, 10.106]], "Si": [[2.022, 1.127, 8.85], [6.012, 3.969, 7.975], [3.591, 1.246, 4.079], [3.595, 9.377, 11.55], [9.024, 7.584, 5.739], [4.045, 6.417, 10.686], [4.113, 7.755, 4.674], [10.289, 4.433, 10.3], [4.034, 11.435, 9.111]]}}, "run_times": ["melt and quench on the learned potential PET-MAD-S 1.6 (with VASP's single points, to correct its pressure), 6 runs (98 to 100 atoms): 7,148 to 7,964 s each on 4 vCPUs (AMD EPYC).", "r²SCAN+rVV10 relaxation in VASP, 6 runs (98 to 100 atoms): 1,236 to 3,608 s each on 16 vCPUs (AMD EPYC).", "r²SCAN response to a field in VASP, 4 runs (98 atoms): 2,715 to 6,671 s each on 16 vCPUs (AMD EPYC, Intel Xeon).", "r²SCAN+rVV10 force constants in VASP, 4 runs (98 atoms): 1,264 to 3,011 s each on 16 vCPUs (AMD EPYC, Intel Xeon).", "r²SCAN+rVV10 elastic constants in VASP, 6 runs (98 to 100 atoms): 2,216 to 4,526 s each on 16 vCPUs (AMD EPYC, Intel Xeon).", "HSE06 levels in VASP, 4 runs (98 atoms): 466 to 678 s each on 16 vCPUs (AMD EPYC).", "r²SCAN optical spectrum in VASP, 4 runs (98 atoms): 1,289 to 1,708 s each on 16 vCPUs (AMD EPYC, Intel Xeon).", "r²SCAN response to a field in VASP (again, by damped steps, as the Born charges had missed their sum rule) (98 atoms): 5,976 s on 16 vCPUs (AMD EPYC)."]}